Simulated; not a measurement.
{"formula": "GaAl3N4", "space_group": "Pmn2_1", "property": "vacancy", "of": {"defect": "Ga vacancy", "charge": 0}, "method": {"name": "r²SCAN supercell, relaxed in a fixed cell", "program": "dft", "known_error": "In 25 pure metals the vacancy's energy was 0.3 eV from the measured one on average and up to 1.1 eV off, and five vacancies other than O's in compounds with a gap were 0.2 to 1.1 eV too low; no alloy or metallic compound was checked, and of magnetic compounds only two oxides, whose O vacancies were 0.3 and 0.9 eV too high."}, "notes": ["It is in a supercell of 128 atoms that repeats every 11.9 Å.", "In the compound the chemical potential of Ga is at most its element's, and wherever it is lower, the vacancy costs less by as much.", "Only the neutral defect was calculated, though in a crystal with a gap a charged one may cost less.", "The remaining notes are on the crystal's structure and ground state.", "The gap in r²SCAN is typically 20 to 30% too narrow, by our tests."], "caution": "Some of these results are doubtful; see the notes after them.", "structure": {"cell": {"a": 6.248, "b": 5.41, "c": 5.039}, "sites": [["Ga", "2a", 0, 0.1661, 0], ["Al", "2a", 0, 0.8314, 0.4996], ["Al", "4b", 0.2499, 0.3339, 0.4995], ["N", "2a", 0, 0.1651, 0.3899], ["N", "2a", 0, 0.8248, 0.876], ["N", "4b", 0.2444, 0.6631, 0.3758]], "relaxed_in": "r²SCAN", "starting_structure": "a calculated one from the Alexandria database"}, "values": {"formation_energy_with_its_atom_put_in_its_element_eV": 7.56, "the_same_with_no_atom_moved_eV": 8.1, "element_as": "α-Ga (space group Cmce)", "change_of_net_moment_muB": 3.0}, "ground_state": {"method": "r²SCAN", "program": "dft", "energy_above_hull_meV_per_atom": 2, "magnetic_order": "none"}, "notes_on_the_results": {"notes": ["Relaxing moves the nearest atoms: 4 N by 0.17 Å outwards on average.", "The crystal's gap in r²SCAN is 4.18 eV, and the vacancy leaves 1.0 electrons in it, about 0.3 eV above the valence band, and 3.0 empty states in it, about 1.4 eV above the valence band.", "Many real oxides, nitrides and halides trap a hole on one or two anions beside a cation's vacancy, and a functional without exact exchange tends to spread it. So such a vacancy's empty levels may lie much deeper in the gap, and nothing here shows that it is a shallow acceptor.", "A learned potential (PET-OMat) gave DFT its first guess, and found no other low minimum by pushing the atoms around this vacancy. Four further starting structures for DFT had a new bond between two of the vacancy's anions. Those gave no clearly lower form. Also relaxed: the same site from a starting structure with bonded anions, 2.92 eV higher (its largest move is N's 0.95 Å, its shortest new contact is N–N at 1.41 Å and its highest filled level lies about 1.2 eV above the valence band)."]}, "run_times": {"this_property": ["The learned potential PET-OMat, relaxations of a supercell with a vacancy (127 atoms, 1 defect position): 85 s on 16 vCPUs (AMD EPYC).", "r²SCAN relaxation in a fixed cell, 11 runs (4 k-points): from 29 s (128 atoms, 4 steps) to 77 s (127 atoms, 11 steps) on 16 vCPUs, summing to 10 min.", "r²SCAN single point, 16 runs (127 atoms, spin-polarised): from 33 s (4 k-points) to 86 s (16 k-points) on 16 vCPUs (AMD EPYC), summing to 11 min.", "r²SCAN single point, 2 runs (16 atoms): 9 s (32 k-points) and 12 s (128 k-points) on 4 vCPUs (AMD EPYC).", "Together these used 6.1 vCPU-hours.", "Its runs, timed or not, include those on the perfect crystal, but not any shared ones behind its element's energy."]}}